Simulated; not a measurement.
{"formula": "Rh2Zr2O7", "space_group": "Fd-3m", "property": "refractive index and optical absorption", "method": {"name": "r²SCAN by independent particles, moved to HSE06's gap, without excitons, local fields, phonons or spin–orbit coupling", "program": "dft", "known_error": "In our tests on 54 crystals with direct gaps over 1.2 eV, it missed the refractive index measured below the gap by 3% on average, while Abbe numbers were about a quarter too high, and absorption near the edge was often only half the measured."}, "notes": ["If this gap lies between the filled and the empty d levels of Rh, excitations within that shell can absorb light far below it.", "The onsets share the error of HSE06's gap. In our tests on 13 compounds of Ru, Rh or Os without moments, to which it gave under 2.3 eV, HSE06's gap was always wider than the measured one, by 0.35 eV on average.", "The remaining notes are on the crystal's structure and ground state.", "In our tests on compounds of Rh, Ir, Pd, Pt or Au with oxygen or a halogen, the gap in r²SCAN was typically 30 to 50% narrower than HSE06's, which may itself be too wide."], "structure": {"origin_choice": 2, "cell": {"a": 9.869}, "sites": [["Rh", "16c", 0, 0, 0], ["Zr", "16d", 0.5, 0.5, 0.5], ["O", "8b", 0.375, 0.375, 0.375], ["O", "48f", 0.3573, 0.125, 0.125]], "relaxed_in": "r²SCAN", "starting_structure": "a calculated one from the Alexandria database"}, "values": {"refractive_index_at_long_wavelengths": 2.47, "electronic_permittivity": 6.08, "refractive_index_at_589_nm": 2.57, "abbe_number": 18, "onset_of_direct_absorption_at_1_per_μm_eV": 3.49, "onset_above_band_gap_eV": 0.56, "onset_of_direct_absorption_at_10_per_μm_eV": 3.81, "direct_absorption_at_589_nm_per_μm": 0, "efficiency_of_an_ideal_solar_cell_0.5_μm_thick_by_direct_absorption_percent": 1.2}, "ground_state": {"method": "r²SCAN", "program": "dft", "energy_above_hull_meV_per_atom": 79, "magnetic_order": "none"}, "notes_on_the_results": {"notes": ["Every transition is moved up by 1.57 eV, which makes the least direct gap 3.25 eV, as in HSE06. The band gap in HSE06 is 2.92 eV, and without phonons nothing is absorbed between the two.", "The transition across r²SCAN's least direct gap, at Γ, is forbidden or nearly so: its Kane energy 2|p|²/m is under 0.01 eV. The first transition at that point whose mean Kane energy is 1 eV or more lies 2.91 eV higher.", "Up to 10 eV, the mean ε₂, smoothed by 0.1 eV, has peaks of 5.9 at 4.6 eV, 8.3 at 6.7 eV and 7.9 at 7.9 eV.", "Sunlight (AM1.5G) offers 2.3 mA/cm² above the band gap of 2.92 eV, of which a film 500 nm thick on a mirror, with no reflection at its front, absorbs 0.5 by direct transitions. With only the radiative loss of a perfect absorber with that gap, a film's efficiency would be 1.2%. With so indirect a gap a real film also absorbs with a phonon's help, as silicon does, and could be far more efficient."]}, "run_times": {"this_property": ["HSE06 single point (22 atoms, 4×4×4 k-mesh): 15 s on 16 vCPUs (AMD EPYC).", "r²SCAN single point with independent-particle optics (22 atoms, 4×4×4 k-mesh, 197 bands, k·p interpolation between the k-points): 43 s on 4 vCPUs (AMD EPYC).", "r²SCAN single point with independent-particle optics (22 atoms, 4×4×4 k-mesh, 1 k-point for the optics, 70 empty bands): 14 s on 4 vCPUs (AMD EPYC).", "Together these used 7.8 vCPU-minutes."]}}